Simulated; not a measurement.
{"material": "amorphous La₀.₈Zr₀.₂O₁.₆ on monolayer MoTe₂", "family": "amorphous insulators on monolayer channels", "design": {"channel": "MoTe2", "host": "La", "guest": "Zr", "share": 0.2, "nitrogen": 0}, "what": "one cell of amorphous La₀.₈Zr₀.₂O₁.₆", "formula": "La28Zr7O56", "method": "Quenched from the melt with the learned potential PET-MAD, which also gave the vibrations, and relaxed with its cell in r²SCAN (our DFT code). The gap with vibrations is from one snapshot, so its difference from the gap at rest is noisy. A gap is at Γ. It passes over one filled level for every 20 anions, and up to as many empty ones that are spread over fewer than ten atoms. The optical permittivity is from r²SCAN in VASP.", "check_against_measurements": {"summary": "This method failed its check, against 20 barriers for holes by photoemission on MoS₂ and WS₂ of one or more layers. A change of insulator was 1.31 eV off (root mean square), where 0.5 was allowed and predicting no change gives 1.28. The values were 1.0 eV off, and the worst, one each of TiO₂ and ZnO, 2.5 eV. Three changes of channel on silica were 0.95 eV off, against 0.57. Six conduction edges by internal photoemission were from 0.4 eV too low to 1.4 eV too high. These figures are from before hydrogen was tethered to the anions in the melt. The channel's gap, which the barrier for electrons subtracts, is unchecked, as are the density, the permittivity and the bonds.", "properties": {}}, "caveats": ["By our own rule, a cell is partly crystallised if its cations' strongest Bragg peak is over half a perfect crystal's. Glassy ones have 0.15 to 0.4 of it, and some lie between.", "The hybrid's gaps of these glasses can miss those of real films by about 2 eV either way. Silica's is 9.9 eV against a measured 8.9 (Afanas'ev and Stesmans, 2000)."], "quench_ps": 13.8, "partly_crystallised": false, "density_g_cm3": 5.906, "optical_permittivity_zz": 4.177, "gap_ev": {"r2scan": 4.053, "hse06": 5.072, "dielectric_dependent_pbe0": 5.719, "dielectric_dependent_pbe0_with_vibrations": 5.568}, "cations": {"La": {"anions_around": 6.536, "median_bond_angstrom": 2.474}, "Zr": {"anions_around": 5.714, "median_bond_angstrom": 2.111}}, "largest_force_left_ev_angstrom": 0.034, "structure_from_learned_potential": {"lattice_angstrom": [[11.467, 0.0, 0.0], [0.0, 11.467, 0.0], [0.0, 0.0, 11.467]], "sites_fractional": [["O", 0.4531, 0.2245, 0.0383], ["O", 0.1865, 0.3723, 0.8827], ["O", 0.7187, 0.4194, 0.3657], ["La", 0.0609, 0.374, 0.72], ["O", 0.6348, 0.4184, 0.893], ["La", 0.7725, 0.9492, 0.7534], ["La", 0.3867, 0.4966, 0.6059], ["La", 0.3284, 0.5238, 0.1853], ["O", 0.7695, 0.8831, 0.5479], ["O", 0.7237, 0.7787, 0.8735], ["O", 0.0355, 0.4878, 0.5531], ["O", 0.6392, 0.728, 0.1084], ["O", 0.7121, 0.473, 0.1036], ["La", 0.6641, 0.2863, 0.727], ["La", 0.5643, 0.2866, 0.3834], ["O", 0.867, 0.3257, 0.8162], ["O", 0.6905, 0.9241, 0.3232], ["O", 0.3581, 0.1494, 0.4294], ["O", 0.5126, 0.3302, 0.5714], ["La", 0.8641, 0.1743, 0.9651], ["La", 0.1158, 0.0308, 0.7861], ["O", 0.3092, 0.5206, 0.4165], ["O", 0.3338, 0.9676, 0.8593], ["Zr", 0.2846, 0.8616, 0.993], ["O", 0.1541, 0.5304, 0.0653], ["O", 0.5028, 0.4003, 0.2252], ["O", 0.3821, 0.9745, 0.0927], ["La", 0.6441, 0.7055, 0.6114], ["O", 0.892, 0.9435, 0.9648], ["O", 0.9484, 0.3624, 0.0506], ["La", 0.0293, 0.654, 0.2022], ["O", 0.9738, 0.2714, 0.4088], ["O", 0.6608, 0.9646, 0.0799], ["O", 0.9761, 0.9622, 0.3959], ["O", 0.6898, 0.2301, 0.106], ["La", 0.9018, 0.1197, 0.5079], ["Zr", 0.3391, 0.7068, 0.4022], ["O", 0.9624, 0.7054, 0.4364], ["O", 0.215, 0.6925, 0.2732], ["O", 0.2308, 0.7807, 0.5302], ["La", 0.3469, 0.1566, 0.2053], ["Zr", 0.7043, 0.0796, 0.2142], ["O", 0.0819, 0.1616, 0.9919], ["O", 0.1215, 0.8422, 0.0559], ["La", 0.3633, 0.8277, 0.6943], ["La", 0.5108, 0.071, 0.9275], ["Zr", 0.5676, 0.3603, 0.0522], ["O", 0.5361, 0.098, 0.2714], ["O", 0.7281, 0.6819, 0.4168], ["Zr", 0.7775, 0.8234, 0.0479], ["La", 0.8521, 0.5206, 0.4805], ["La", 0.8567, 0.3283, 0.2403], ["O", 0.2224, 0.563, 0.6946], ["La", 0.3561, 0.1909, 0.6295], ["La", 0.5083, 0.8627, 0.206], ["La", 0.5989, 0.0013, 0.4892], ["O", 0.4604, 0.6765, 0.5348], ["O", 0.4589, 0.6687, 0.271], ["La", 0.1416, 0.3811, 0.4073], ["O", 0.89, 0.6753, 0.0334], ["La", 0.6405, 0.5792, 0.257], ["La", 0.024, 0.989, 0.1688], ["O", 0.5551, 0.9014, 0.6677], ["Zr", 0.1211, 0.3345, 0.0389], ["La", 0.0763, 0.6804, 0.6163], ["La", 0.2634, 0.5687, 0.8887], ["La", 0.0071, 0.765, 0.8928], ["O", 0.4001, 0.8811, 0.3865], ["O", 0.3863, 0.7273, 0.0197], ["O", 0.2488, 0.0108, 0.6357], ["La", 0.8364, 0.4941, 0.924], ["O", 0.209, 0.7728, 0.8397], ["La", 0.5619, 0.6345, 0.9325], ["O", 0.0237, 0.1607, 0.6803], ["O", 0.7338, 0.5371, 0.6488], ["O", 0.4512, 0.6454, 0.772], ["O", 0.7197, 0.1149, 0.6085], ["La", 0.2183, 0.977, 0.4365], ["O", 0.7373, 0.1687, 0.369], ["O", 0.2311, 0.3374, 0.5927], ["O", 0.9796, 0.4868, 0.2958], ["O", 0.2152, 0.3285, 0.1916], ["O", 0.8813, 0.8275, 0.2091], ["O", 0.7085, 0.1113, 0.8542], ["O", 0.1883, 0.0484, 0.2554], ["Zr", 0.8459, 0.8307, 0.3919], ["O", 0.9831, 0.8858, 0.7268], ["O", 0.4366, 0.4906, 0.0122], ["O", 0.4898, 0.1975, 0.7777], ["O", 0.9964, 0.5802, 0.8038], ["O", 0.8775, 0.1225, 0.1725]]}, "structure_after_r2scan": {"lattice_angstrom": [[11.498, -0.16, -0.051], [-0.16, 11.481, 0.088], [-0.051, 0.088, 11.557]], "sites_fractional": [["O", 0.4386, 0.2342, 0.0329], ["O", 0.1872, 0.3743, 0.8858], ["O", 0.721, 0.4191, 0.3685], ["La", 0.0601, 0.3951, 0.7255], ["O", 0.6351, 0.4325, 0.8995], ["La", 0.7824, 0.9379, 0.7529], ["La", 0.3756, 0.4964, 0.6062], ["La", 0.3278, 0.514, 0.1941], ["O", 0.7741, 0.8979, 0.5408], ["O", 0.7331, 0.7667, 0.879], ["O", 0.0387, 0.5005, 0.555], ["O", 0.6495, 0.7183, 0.1106], ["O", 0.7188, 0.4531, 0.1183], ["La", 0.6621, 0.3049, 0.7209], ["La", 0.5784, 0.2745, 0.405], ["O", 0.8651, 0.3346, 0.8108], ["O", 0.6905, 0.9259, 0.313], ["O", 0.3995, 0.1101, 0.4733], ["O", 0.4995, 0.3431, 0.5775], ["La", 0.8647, 0.1699, 0.9457], ["La", 0.0944, 0.0175, 0.7899], ["O", 0.2989, 0.522, 0.4173], ["O", 0.357, 0.9703, 0.8474], ["Zr", 0.296, 0.8733, 0.9833], ["O", 0.1609, 0.5308, 0.0682], ["O", 0.5005, 0.3816, 0.2292], ["O", 0.3869, 0.9835, 0.0901], ["La", 0.6466, 0.6992, 0.6017], ["O", 0.8981, 0.9372, 0.9549], ["O", 0.9512, 0.3586, 0.0474], ["La", 0.0326, 0.6607, 0.2134], ["O", 0.9566, 0.2887, 0.4417], ["O", 0.6646, 0.9551, 0.0718], ["O", 0.9653, 0.9773, 0.3913], ["O", 0.674, 0.211, 0.07], ["La", 0.875, 0.1209, 0.5061], ["Zr", 0.3418, 0.7075, 0.3996], ["O", 0.9645, 0.7153, 0.4312], ["O", 0.2196, 0.6979, 0.2716], ["O", 0.24, 0.7839, 0.5302], ["La", 0.3569, 0.1613, 0.1994], ["Zr", 0.703, 0.0795, 0.2018], ["O", 0.083, 0.1609, 0.997], ["O", 0.1324, 0.8679, 0.0452], ["La", 0.3717, 0.8184, 0.6987], ["La", 0.5259, 0.0828, 0.9325], ["Zr", 0.5639, 0.3603, 0.0549], ["O", 0.5401, 0.1031, 0.268], ["O", 0.729, 0.6828, 0.4139], ["Zr", 0.7861, 0.8211, 0.0493], ["La", 0.8555, 0.5213, 0.4786], ["La", 0.8545, 0.3311, 0.2357], ["O", 0.2159, 0.5612, 0.7034], ["La", 0.3588, 0.1886, 0.6503], ["La", 0.5099, 0.8524, 0.1916], ["La", 0.5763, 0.9868, 0.4773], ["O", 0.4607, 0.6745, 0.5341], ["O", 0.4603, 0.6618, 0.2737], ["La", 0.1317, 0.3818, 0.4146], ["O", 0.8965, 0.6709, 0.0427], ["La", 0.6385, 0.5709, 0.2597], ["La", 0.0318, 0.0046, 0.1642], ["O", 0.5593, 0.8862, 0.6627], ["Zr", 0.1222, 0.3337, 0.0409], ["La", 0.0769, 0.6929, 0.6149], ["La", 0.2706, 0.5691, 0.8952], ["La", 0.0171, 0.7532, 0.9035], ["O", 0.408, 0.8771, 0.3762], ["O", 0.4028, 0.7458, 0.0183], ["O", 0.2126, 0.0306, 0.6371], ["La", 0.8372, 0.4919, 0.9343], ["O", 0.2188, 0.7714, 0.8437], ["La", 0.5672, 0.6384, 0.931], ["O", 0.9388, 0.0973, 0.72], ["O", 0.7264, 0.5258, 0.6379], ["O", 0.4475, 0.6405, 0.773], ["O", 0.676, 0.1567, 0.5624], ["La", 0.2295, 0.9799, 0.4431], ["O", 0.7513, 0.1787, 0.34], ["O", 0.2206, 0.3272, 0.5958], ["O", 0.9811, 0.4879, 0.2976], ["O", 0.2129, 0.3257, 0.1953], ["O", 0.89, 0.8342, 0.2051], ["O", 0.7086, 0.1004, 0.8347], ["O", 0.1908, 0.0659, 0.2713], ["Zr", 0.8466, 0.8409, 0.3866], ["O", 0.9877, 0.8481, 0.7275], ["O", 0.4427, 0.4979, 0.025], ["O", 0.4961, 0.2165, 0.7892], ["O", 0.9961, 0.5744, 0.8111], ["O", 0.8744, 0.1235, 0.1541]]}, "run_times": ["r²SCAN and HSE06 on the channel in our DFT code, 2 runs (3 to 12 atoms): 17 to 235 s each on 16 vCPUs (AMD EPYC, Intel Xeon).", "melt, quench and vibrations of the glass with PET-MAD, 6 runs (91 atoms): 1,679 to 1,784 s each on 4 vCPUs (AMD EPYC).", "r²SCAN relaxation of the glass in our DFT code, 6 runs (91 atoms): 136 to 759 s each on 16 vCPUs (AMD EPYC, Intel Xeon).", "levels of the glass in our DFT code, once with HSE06 and twice with dielectric-dependent PBE0, 6 runs (91 atoms): 269 to 463 s each on 16 vCPUs (AMD EPYC, Intel Xeon).", "melt and quench of the film with PET-MAD, 16 runs (142 atoms): 1,518 to 3,290 s each on 4 vCPUs (AMD EPYC).", "relaxation of the sheet on the film with PET-MAD and D3, 16 runs (178 atoms): 499 to 739 s each on 4 vCPUs (AMD EPYC).", "r²SCAN+rVV10 relaxation of the stack in our DFT code, 16 runs (178 atoms): 115 to 653 s each on 16 vCPUs (AMD EPYC, Intel Xeon)."]}